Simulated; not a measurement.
{"formula": "LaPdP", "space_group": "I4_1md", "property": "optical response and colour of a metal", "method": {"name": "r²SCAN", "program": "dft", "known_error": "In our tests on 21 metals, its reflectance near 633 nm missed the measured one by 4 percentage points in the median, but by 19 to 28 in copper, TiN and AuAl₂, and in an earlier test by 38 in VN."}, "notes": ["The spectrum is that of independent particles, without local fields or spin–orbit coupling. The free electrons' damping isn't calculated, but taken as 0.1 eV. The transitions between bands are smeared by 0.1 eV, and their lifetimes, which would smooth peaks and dips, are left out.", "A reflectance is a flat surface's at normal incidence, and the colour is that of its mirror reflection in daylight. They and ε are means over polarisations. The film is free-standing and has that mean ε, and the sunlight is AM1.5G. The sphere is far smaller than the wavelength, and a value for a range is a mean over photon energy.", "r²SCAN misplaces the f levels of La, so the transitions from or to them are unreliable.", "The lowest plasmon is taken as the first energy at which ε₁ rises through zero with an ε₂ under 2, or under 5 if that zero is sharp. The strongest peak of energy loss can lie far higher. Over 8 eV ε₁ often grazes zero, so the plasmon can be many eV wide, and another zero could have counted. Its energy hasn't been tested against measurement."], "caution": "The crystal's structure or ground state is in some doubt; see the notes after the results.", "values": {"unscreened_plasma_energy_of_free_electrons_eV": 1.6, "least_unscreened_plasma_energy_over_polarisations_eV": 1.19, "polarisation_of_plasmon_and_onset": "across c", "lowest_plasmon_eV": 13.61, "interband_onset_eV": null, "reflectance_percent": {"450 nm": 40, "550 nm": 45, "633 nm": 42, "650 nm": 41}, "permittivity_at_633_nm": {"ε1": 8.8, "ε2": 14}, "interband_ε2": {"0.5 eV": 8.1, "0.75 eV": 8.1, "1 eV": 10, "1.25 eV": 20, "1.5 eV": 24, "2 eV": 14, "3 eV": 12, "5 eV": 8.4}, "colour_CIELAB": {"L*": 72, "a*": -2, "b*": 4, "C*": 5}, "sunlight_absorbed_by_an_opaque_piece_percent": 55, "daylight_through_a_10_nm_film_percent": 30, "width_of_hyperbolic_range_eV": 0.0, "absorption_of_a_small_sphere_in_water_um2_per_um3": {"400 to 700 nm": 13, "700 to 1350 nm": 4.0}, "mean_interband_ε2_from_800_to_2500_nm": 14}, "structure": {"cell": {"a": 4.156, "c": 14.784}, "sites": [["La", "4a", 0, 0, 0], ["Pd", "4a", 0, 0, 0.4156], ["P", "4a", 0, 0, 0.5821]], "relaxed_in": "r²SCAN", "starting_structure": "a calculated one from the Alexandria database"}, "ground_state": {"method": "r²SCAN", "program": "dft", "energy_above_hull_meV_per_atom": 25, "magnetic_order": "none"}, "notes_on_the_results": {"notes": ["The free electrons' plasma energy is 1.60 eV (1.8 across c and 1.2 along c). The plasmon is given for light polarised across c, where the crystal conducts best. That polarisation's ε₁ first rises through zero at 0.35 eV, but with an ε₂ of 15 that is too damped to count as a plasmon. The lowest zero that is sharp, or has little loss, is the plasmon at 13.61 eV.", "Up to 8 eV, the mean ε₂ of the transitions between bands has a local peak of 25 at 1.4 eV. For light polarised across c, the ε₂ of the transitions between bands is already over 1 at 0.3 eV, the lowest energy that is looked at, so no onset is given. A clear window, in which it stays under 1 just above the plasmon, is looked for only where the plasmon lies under 5 eV.", "At 633 nm, depending on the polarisation, it reflects 39% across c and 47% along c, a contrast of 8 points.", "The absorption of a small sphere of it in water has no strong, clear peak between 0.5 and 5 eV, but rises to 45 μm² per μm³ by 5 eV. The sphere's plasmon needs ε₁ near −3.5 and a small ε₂.", "From 6.80 eV to 7.23 eV, ε₁ is negative for one polarisation and positive for another, and that is the widest of several such stretches. But to count as hyperbolic it has to be larger in size than ε₂ in both, and no such range is 0.05 eV wide. Within that stretch it comes nearest at 7.15 eV, where ε is 0.42 + 4.7i across c and −0.38 + 4.3i along c.", "The remaining notes are on the crystal's structure and ground state.", "The crystal lies 25 meV per atom above another structure of this formula, one from the Materials Project in space group P6_3/mmc."]}, "run_times": {"this_property": ["r²SCAN single point with independent-particle optics (6 atoms, 512 k-points, 106 bands, k·p interpolation between the k-points): 97 s on 4 vCPUs (Intel Xeon)."]}}